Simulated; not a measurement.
{"formula": "CdZnS2", "space_group": "P-4m2", "property": "point defect", "of": {"defect": "S on Zn's site"}, "method": {"name": "HSE06 supercell at one k-point, with the atoms held where r²SCAN left them after a search in PBEsol, and corrected for its size", "program": "VASP 6.6.1, with our DFT code for the band gap and the permittivities, and pydefect 0.10.1 for the correction", "known_error": "This sort of defect wasn't checked systematically, but donors' levels deeper than 0.1 eV were 0.3 eV from measured ones on average, and anion vacancies' 0.5 eV."}, "notes": ["Charges from +4 to −2 were calculated, in a supercell of 48 atoms whose images lie 10.5 Å apart. There, at one k-point, VASP relaxed 23 defect structures with PBEsol, and then, with r²SCAN, the best at each charge that the defect held. A relaxation stops, often at its first step in the second functional, once it is predicted to gain under 4 meV more in the first or 8 meV in the second, and that gain is counted. One that runs out of steps may have up to 50 meV left. The size correction (after Kumagai and Oba) uses a static permittivity of 8.8 to 9.1 by axis.", "VASP then ran HSE06 on six of the defect's structures and on the perfect cell, with the atoms held. Those are the states that were stable in r²SCAN or might become so, and the hybrid hasn't tested any other charge. The valence-band top is the perfect cell's highest level, moved by r²SCAN's step from its k-point to the true top, and the gap of 2.5 eV is HSE06's by our DFT code.", "Only the nearest neighbours are listed, so longer bonds may be left out.", "The remaining notes are on the crystal's structure and ground state.", "The gap in r²SCAN is typically 20 to 30% too narrow, by our tests."], "caution": "Some of these results are doubtful; see the notes after them.", "values": {"host_band_gap_eV": 2.54, "stable_charges": [2, 1, 0, -1, -2], "transition_levels": [{"charges": "+2/+1", "above_valence_band_eV": 0.13, "below_conduction_band_eV": 2.41}, {"charges": "+1/0", "above_valence_band_eV": 0.71, "below_conduction_band_eV": 1.83}, {"charges": "0/-1", "above_valence_band_eV": 1.86, "below_conduction_band_eV": 0.68}, {"charges": "-1/-2", "above_valence_band_eV": 1.86, "below_conduction_band_eV": 0.68}]}, "structure": {"cell": {"a": 3.953, "c": 5.709}, "sites": [["Cd", "1a", 0, 0, 0], ["Zn", "1c", 0.5, 0.5, 0.5], ["S", "2g", 0, 0.5, 0.276]], "relaxed_in": "r²SCAN", "starting_structure": "a calculated one from the Materials Project"}, "ground_state": {"method": "r²SCAN", "program": "our DFT code", "energy_above_hull_meV_per_atom": 20, "magnetic_order": "none"}, "notes_on_the_results": {"notes": ["As the Fermi level rises through the gap, the defect's charge goes from +2 to +1, then 0, then −1, then −2. (+2/+1) lies 0.13 eV above the valence-band top and 2.41 eV below the conduction-band bottom. (+1/0) lies 0.71 eV above the valence-band top and 1.83 eV below the conduction-band bottom. (0/−1) lies 1.86 eV above the valence-band top and 0.68 eV below the conduction-band bottom. (−1/−2) lies 1.86 eV above the valence-band top and 0.68 eV below the conduction-band bottom.", "Counting from the valence-band top, the study from r²SCAN's energies, in the same gap, has (+2/+1) at 0.09 eV; (+1/0) at 0.69 eV; (0/−1) at 1.77 eV; (−1/−2) at 1.83 eV.", "At a charge of +2, it has 3 S at 2.10 to 2.23 Å, where Zn had 4 S at 2.35 Å. At a charge of +1, with one unpaired electron and 79% of the atoms' spin on three S, it has 2 S at 2.10 Å, where Zn had 4 S at 2.35 Å, and lies 0.5 Å off the site. At a charge of 0, it has 3 S at 2.14 to 2.47 Å, where Zn had 4 S at 2.35 Å, and lies 0.8 Å off the site. At a charge of −1, with one unpaired electron and 60% of the atoms' spin on one S, it has 1 S at 2.12 Å, where Zn had 4 S at 2.35 Å, and lies 1.2 Å off the site, and one S atom has moved 0.7 Å away from the defect's site. At a charge of −2, it has 1 S at 2.17 Å and 2 Cd at 2.58 to 2.62 Å, where Zn had 4 S at 2.35 Å, and lies 1.8 Å off the site, and one S atom has moved 1.3 Å away from the defect's site.", "At a charge of +2, HSE06 leaves a force of 0.8 eV/Å, net of any in the perfect cell, on an atom, so that state might gain up to some tenths of an eV by relaxing.", "So near the valence-band top, and at so high a charge, (+2/+1) may not lie in the gap at all, given the error of the correction for the cell's size.", "The charge −1 is stable by only 0.01 eV, which is within this method's error, so it may not be stable at all. HSE06 often makes so wide a gap too narrow, by a few tenths of an eV or, in the widest, by over 2 eV, so levels may lie further from one edge or both than is given, and one just inside the true gap may be missed.", "The remaining notes are on the crystal's structure and ground state.", "Another structure of this formula, one built by analogy in space group I-42d, lies 12 meV per atom below the crystal."]}, "run_times": {"this_property": ["Our DFT code, r²SCAN single point (4 atoms, 96 k-points): 2 s on 4 vCPUs (Intel Xeon).", "Our DFT code, HSE06 single point (4 atoms, 108 k-points): 6 s on 16 vCPUs (Intel Xeon).", "Our DFT code, r²SCAN single point with band energies (4 atoms, 216 k-points, bands at 4 k-points): 4 s on 4 vCPUs (Intel Xeon).", "Our DFT code, r²SCAN DFPT Γ-point phonons, permittivity and Born charges with their ground state (4 atoms, 150 k-points, 600-point k-mesh for the field's response in a reduced basis): 1.7 min on 4 vCPUs (Intel Xeon).", "pydefect, finite-size charge corrections, 29 runs: 1 to 4 s each on 4 vCPUs, summing to 74 s.", "Its runs, timed or not, include those on the perfect crystal, and the semilocal search for the defect's structures."]}}